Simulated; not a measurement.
{"formula": "Y2RuSn2", "space_group": "Ibam", "property": "optical response and colour of a metal", "method": {"name": "r²SCAN", "program": "dft", "known_error": "In our tests on 21 metals, its reflectance near 633 nm missed the measured one by 4 percentage points in the median, but by 19 to 28 in copper, TiN and AuAl₂, and in an earlier test by 38 in VN."}, "notes": ["The spectrum is that of independent particles, without local fields or spin–orbit coupling. The free electrons' damping isn't calculated, but taken as 0.1 eV. The transitions between bands are smeared by 0.1 eV, and their lifetimes, which would smooth peaks and dips, are left out.", "A reflectance is a flat surface's at normal incidence, and the colour is that of its mirror reflection in daylight. They and ε are means over polarisations. The film is free-standing and has that mean ε, and the sunlight is AM1.5G. The sphere is far smaller than the wavelength, and a value for a range is a mean over photon energy. The dip is the lowest clear local minimum from 390 to 750 nm, and its place is only rough.", "The lowest plasmon is taken as the first energy at which ε₁ rises through zero with an ε₂ under 2, or under 5 if that zero is sharp. The strongest peak of energy loss can lie far higher. Over 8 eV ε₁ often grazes zero, so the plasmon can be many eV wide, and another zero could have counted. Its energy hasn't been tested against measurement."], "structure": {"cell": {"a": 6.311, "b": 12.718, "c": 6.239}, "sites": [["Y", "8j", 0.2128, 0.1586, 0], ["Ru", "4a", 0, 0, 0.25], ["Sn", "8j", 0.1926, 0.4139, 0]], "relaxed_in": "r²SCAN", "starting_structure": "a calculated one from the Alexandria database"}, "values": {"unscreened_plasma_energy_of_free_electrons_eV": 2.48, "least_unscreened_plasma_energy_over_polarisations_eV": 2.0, "polarisation_of_plasmon_and_onset": "along c", "lowest_plasmon_eV": 13.71, "interband_onset_eV": null, "reflectance_percent": {"450 nm": 43, "550 nm": 46, "633 nm": 47, "650 nm": 48}, "permittivity_at_633_nm": {"ε1": 1.4, "ε2": 14}, "dip_in_reflectance": {"wavelength_nm": 480, "reflectance_percent": 41}, "interband_ε2": {"0.5 eV": 51, "0.75 eV": 41, "1 eV": 22, "1.25 eV": 26, "1.5 eV": 23, "2 eV": 15, "3 eV": 14, "5 eV": 9.8}, "colour_CIELAB": {"L*": 73, "a*": 2, "b*": 3, "C*": 3}, "sunlight_absorbed_by_an_opaque_piece_percent": 48, "daylight_through_a_10_nm_film_percent": 32, "width_of_hyperbolic_range_eV": 0.0, "absorption_of_a_small_sphere_in_water_um2_per_um3": {"400 to 700 nm": 16, "700 to 1350 nm": 6.5}, "mean_interband_ε2_from_800_to_2500_nm": 31}, "ground_state": {"method": "r²SCAN", "program": "dft", "energy_above_hull_meV_per_atom": 104, "magnetic_order": "none"}, "notes_on_the_results": {"notes": ["The free electrons' plasma energy is 2.48 eV (2.6 along a, 2.0 along b and 2.8 along c). The plasmon is given for light polarised along c, where the crystal conducts best. That polarisation's ε₁ first rises through zero at 1.24 eV, but with an ε₂ of 14 that is too damped to count as a plasmon. The lowest zero that is sharp, or has little loss, is the plasmon at 13.71 eV.", "For light polarised along c, the ε₂ of the transitions between bands is already over 1 at 0.3 eV, the lowest energy that is looked at, so no onset is given. A clear window, in which it stays under 1 just above the plasmon, is looked for only where the plasmon lies under 5 eV.", "At 633 nm, by axis, ε is −1.8 + 14i along a, 2.2 + 18i along b and 3.6 + 11i along c. Depending on the polarisation, it reflects 51% along a, 50% along b and 39% along c, a contrast of 11 points by the unrounded values.", "The absorption of a small sphere of it in water has no strong, clear peak between 0.5 and 5 eV, but rises to 51 μm² per μm³ by 5 eV. The sphere's plasmon needs ε₁ near −3.5 and a small ε₂.", "From 3.50 eV to 4.53 eV, ε₁ is negative for one polarisation and positive for another, and that is the widest of several such stretches. But to count as hyperbolic it has to be larger in size than ε₂ in both, and no such range is 0.05 eV wide. Within that stretch it comes nearest at 4.20 eV, where ε is 2.2 + 10i along a, −0.70 + 9.9i along b and 0.90 + 9.3i along c.", "The remaining notes are on the crystal's structure and ground state.", "Another structure of this formula, one from Alexandria in space group C2/m, lies 89 meV per atom below the crystal."]}, "run_times": {"this_property": ["r²SCAN single point with independent-particle optics (10 atoms, 245 k-points, 168 bands, k·p interpolation between the k-points): 3.1 min on 4 vCPUs (Intel Xeon)."]}}